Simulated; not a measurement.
{"formula": "Ag3BiCd2O6", "space_group": "C2/m", "property": "point defect", "of": {"defect": "Sr on Ag's site", "site": ["Ag", "4g", 0, 0.3494, 0]}, "method": {"name": "r²SCAN supercell at one k-point, searched from several starting structures in PBEsol, corrected for its size, and set against HSE06's band edges", "program": "VASP 6.6.1, with our DFT code for the band edges and the permittivity, and pydefect 0.10.1 for the correction", "known_error": "Twenty donors' levels were 0.15 eV from measured ones on average, but the seven deeper than 0.1 eV were 0.4 off and the worst 1.4; formation energies were 0.5 eV off for Schottky and Frenkel pairs, nearly all in halides, and a like calculation of neutral oxygen vacancies was 0.8 eV off; those tests had no host whose gap r²SCAN closes."}, "notes": ["The values leave out spin–orbit coupling.", "The remaining notes are on the crystal's structure and ground state.", "r²SCAN puts Cu's and Ag's filled d levels too high, so such a compound's gap is typically 0.8 to 1.5 eV too narrow, and can close."], "caution": "Some of these results are doubtful; see the notes after them.", "values": {"stable_charges": null, "transition_levels": null, "formation_energy_with_fermi_level_at_valence_band_top_eV": null, "formation_energy_with_fermi_level_in_mid_gap_eV": null}, "structure": {"cell": {"a": 5.834, "b": 10.142, "c": 6.689, "beta": 107.87}, "sites": [["Ag", "2a", 0, 0, 0], ["Ag", "4g", 0, 0.3494, 0], ["Bi", "2d", 0, 0.5, 0.5], ["Cd", "4h", 0, 0.1669, 0.5], ["O", "4i", 0.1289, 0, 0.3252], ["O", "8j", 0.0926, 0.3454, 0.325]], "relaxed_in": "r²SCAN", "starting_structure": "a guess, made by putting other elements into another crystal's structure, and relaxing or resizing it with learned potentials"}, "ground_state": {"method": "r²SCAN", "program": "our DFT code", "energy_above_hull_meV_per_atom": 0, "magnetic_order": "none"}, "notes_on_the_results": {"notes": ["Charges from +1 to −1 were calculated, in a supercell of 48 atoms whose images lie 9.5 Å apart. There, at one mean-value k-point, away from Γ, VASP relaxed eight defect structures with PBEsol, and then, with r²SCAN, the best at each charge that the defect held. A relaxation stops, often at its first step in the second functional, once it is predicted to gain under 4 meV more in the first or 8 meV in the second, and that gain is counted. One that runs out of steps may have up to 50 meV left. The size correction (after Kumagai and Oba) uses a static permittivity of 7.0 to 9.0 by axis, from our DFT code's perturbation theory with r²SCAN. That functional gives this crystal next to no gap, so the permittivity is a rough one, from a coarse k-mesh that avoids the points of high symmetry, and with the response to a field in HSE06. Of two sites it is on the one that is lowest at a charge of +1, by 0.53 eV in PBEsol. Its other charges were started only there, and on another site its levels may differ.", "The band edges are HSE06's, by our DFT code, 0.8 eV apart. Aligned by the mean electrostatic potential, HSE06's valence-band top lies 0.64 eV below r²SCAN's, and its conduction-band bottom 0.17 eV above r²SCAN's, whose bands overlap by 0.05 eV with the supercell's settings. Since its bands meet or nearly do, r²SCAN's edges needn't be the same states as HSE06's, so whatever rests on them is rough. Unless it is said below, a deep level stays put while those edges move, so its depth changes by that edge's shift.", "The defect's levels aren't settled, since at a charge of −1 the whole cell rearranged. Started from the same rearrangement, the perfect supercell gains nothing that matters in PBEsol, so the rearrangement is the defect's own, and reaches too far for this cell.", "The study goes on without counting those runs of the defect, so none of the numbers below is settled. That leaves no calculated state at a charge of −1, though one there may be stable. It may lie far lower, so any formation energy below may be far too high, and any charge beyond those that were calculated is a guess. As the Fermi level rises through the gap, the defect's charge goes from +1 to 0. (+1/0) isn't settled: at a charge of 0, not every starting structure settled in the search for a distortion that traps its electron. It isn't known whether the defect can turn negative.", "At a charge of +1, it has 4 O at 2.41 to 2.76 Å, where Ag had 2 O at 2.07 Å, and lies 1.4 Å off the site, and one Ag atom has moved 1.1 Å away from the defect's site.", "Formation energy, not settled: 0.46 eV with the Fermi level in mid-gap (0.09 eV at the valence-band top and 0.59 eV or less at the conduction-band bottom), with chemical potentials, counted from the elements at 0 K, of −5.95 eV for Sr and 0.00 eV for Ag, in equilibrium with elemental Ag, solid CdO from the Materials Project, solid Bi₂CdO₄ from the Materials Project and solid SrBi₂O₄ from the Materials Project. By these energies the crystal can't form from O₂ at 1000 K and 1 bar (−1.10 eV for O), so the growth that needs the least of that gas is taken, whether or not it is the best.", "At a charge of −1 at least one starting structure didn't settle, or rearranged the whole cell, and is left out. At a charge of −1 the extra electrons spread widely from each of the search's usual starting structures that settled in PBEsol, whose conduction band lies too low. So three distorted starting structures were relaxed again at a k-point where that band lies 0.59 eV higher. None gave a settled structure with those electrons localised in the gap. A DX centre isn't ruled out.", "These further numbers aren't settled. With a calculated band mass of 1.3 free-electron masses, a hydrogen-like model would bind the electron at a charge of 0 by roughly 0.27 eV, though it doesn't hold for so tight an orbit.", "With so narrow a gap in r²SCAN the bands are far from parabolic, so the band mass is rough, and so is a shallow level's depth. Only the nearest neighbours are listed, so longer bonds may be left out."]}, "run_times": {"this_property": ["Our DFT code, r²SCAN single point (12 atoms, 48 k-points): 8 s on 4 vCPUs (AMD EPYC).", "Our DFT code, HSE06 single point with band energies, 2 runs (12 atoms, 100 k-points, bands at 5 k-points): 2.2 to 2.4 min each on 16 vCPUs (AMD EPYC).", "Our DFT code, HSE06 single point (12 atoms, 100 k-points): 90 s on 16 vCPUs (AMD EPYC).", "Our DFT code, r²SCAN single point with band energies (12 atoms, 100 k-points, bands at 4 k-points): 13 s on 4 vCPUs (AMD EPYC).", "Our DFT code, r²SCAN DFPT permittivity and Born charges with their ground state (12 atoms, 45 k-points): 2.7 min on 16 vCPUs (AMD EPYC).", "Our DFT code, HSE06 DFPT permittivity and Born charges with their ground state (12 atoms, 45 k-points): 27 min on 16 vCPUs (AMD EPYC).", "Our DFT code, r²SCAN DFPT Γ-point phonons with their ground state (12 atoms, 45 k-points): 15 min on 16 vCPUs (AMD EPYC).", "pydefect, finite-size charge corrections, 7 runs: 2 to 3 s each on 4 vCPUs (AMD EPYC), summing to 19 s.", "Its runs, timed or not, include those on the perfect crystal, and any on an element, but not those behind its hull of competing phases."]}}